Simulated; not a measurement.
{"formula": "Mn2P2O7", "space_group": "C2/m", "property": "relaxed structure and ground state", "method": {"name": "r²SCAN+rVV10", "program": "dft", "in_general": "The crystal is relaxed with density functional theory in a plane-wave PAW code, using r²SCAN+rVV10, with spin. That is r²SCAN, a meta-GGA functional, with the nonlocal rVV10 term for dispersion forces. DFT starts from a learned potential's guess (PET-MAD or PET-OMat) where that lies near the starting structure, and from the starting structure too where the guess goes far. A few collinear magnetic orders are tried wherever a moment survives, and the relaxation keeps the starting symmetry unless such an order lowers it. All this is at 0 K, for perfectly ordered crystals, without zero-point energy, spin–orbit coupling or a Hubbard U."}, "values": {"volume_Å3_per_atom": 11.34, "density_g_per_cm3": 3.78, "formation_energy_eV_per_atom": -2.381, "cohesive_energy_eV_per_atom": 5.47, "band_gap_eV": 3.48, "least_direct_gap_eV": 3.48, "magnetic_order": "antiferromagnetic", "net_spin_moment_μB_per_formula_unit": 0.0, "largest_atomic_spin_moment_μB": 4.2}, "structure": {"cell": {"a": 6.617, "b": 8.533, "c": 4.527, "beta": 102.62}, "sites": [["Mn", "4g", 0, 0.3077, 0], ["P", "4i", 0.2177, 0, 0.4092], ["O", "2c", 0, 0, 0.5], ["O", "4i", 0.3746, 0, 0.7098], ["O", "8j", 0.2271, 0.1483, 0.2251]], "relaxed_in": "r²SCAN+rVV10", "starting_structure": "a calculated one from the Materials Project", "before_relaxation": {"space_group": "C2/m", "cell": {"a": 6.617, "b": 8.546, "c": 4.537, "beta": 102.53}, "sites": [["Mn", "4g", 0, 0.3089, 0], ["P", "4i", 0.2167, 0, 0.4089], ["O", "2c", 0, 0, 0.5], ["O", "4i", 0.3733, 0, 0.7079], ["O", "8j", 0.2259, 0.1477, 0.2252]]}}, "notes_on_the_results": {"notes": ["Relaxed Mn₂P₂O₇: space group C2/m, 11 atoms in the primitive cell, 11.34 Å³ per atom, 3.78 g/cm³", "Neighbours: Mn has 6 O (2 at 2.12, 2 at 2.15 and 2 at 2.29 Å). P has 4 O (3 at 1.52 and 1 at 1.58 Å). O1 has 2 P at 1.58 Å (180° apart). O2 has 1 P at 1.52 Å and 2 Mn at 2.15 Å. O3 has 1 P at 1.52 Å and 2 Mn at 2.12 and 2.29 Å. The shortest Mn–Mn distance is 3.28 Å.", "Formation energy: −2.381 eV per atom, from antiferromagnetic δ-Mn (space group Im-3m, lower in r²SCAN+rVV10 than its usual form), black P (space group Cmce; measured enthalpies start from red P or else from white P, which lies higher) and O₂ molecules.", "Magnetism: antiferromagnetic, with no net moment. Spins are opposed in all of the Mn–Mn pairs at 3.28 Å and in none at 3.45 Å. The spins form alternating (011) layers, 2.0 Å apart. The moments within atomic spheres, whose radii are about 0.4 of each atom's shortest bond and so grow with it, are Mn ±4.20, O3 ±0.04 μB.", "This is the lowest state found from 12 collinear starts. On the structure relaxed from parallel spins, rougher runs with fewer k-points give the states these energies in meV per Mn, by the share of Mn–Mn pairs that are opposed: this order (all at 3.28 Å, none at 3.45 Å and none at 4.53 Å), −5.1; none at 3.28 Å, none at 3.45 Å and all at 4.53 Å, −3.6; all at 3.28 Å, all at 3.45 Å and all at 4.53 Å, −3.6; none at 3.28 Å, half at 3.45 Å and all at 4.53 Å, −3.1; parallel, 0. With the full k-points, and relaxed only where that promised a gain, this state lies 5.1 meV per Mn below parallel spins. This order promised next to none, so its structure is the one to which the parallel start relaxed. The list leaves out further states, from −2.4 up.", "Band gap (r²SCAN+rVV10): 3.48 eV, direct. That is in the zone of the magnetic cell, which is twice as large as the crystal's primitive cell and folds its bands."]}, "run_times": {"this_calculation": ["r²SCAN+rVV10 single point, 10 runs (spin-polarised): from 9 s (11 atoms, 64 k-points, light settings) to 14 s (22 atoms, 24 k-points, light settings) on 4 vCPUs (Intel Xeon), summing to 1.9 min.", "r²SCAN+rVV10 single point, 6 runs (spin-polarised): from 4 s (22 atoms, 32 k-points, light settings) to 15 s (22 atoms, 162 k-points) on 16 vCPUs, summing to 49 s.", "r²SCAN+rVV10 relaxation (11 atoms, 80 k-points, spin-polarised, 7 steps): 7 s on 16 vCPUs (AMD EPYC).", "r²SCAN+rVV10 single point with band energies, 2 runs (22 atoms, 162 k-points, spin-polarised): 29 s (bands at 101 k-points) and 34 s (bands at 38 k-points) on 16 vCPUs (Intel Xeon).", "Together these used 39 vCPU-minutes."]}}